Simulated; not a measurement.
{"formula": "Cs6MnTe4", "space_group": "P6_3mc", "property": "electric field gradients and quadrupole couplings", "method": {"name": "r²SCAN+rVV10", "program": "dft", "known_error": "In our tests on 74 crystals, none a known magnet or with a U, 83 quadrupole couplings lay typically 10% from the measured ones, but small ones can be far off, and in four salts with nearly degenerate d orbitals Fe's Mössbauer splittings were mostly 1.6 to 3 times too large."}, "notes": ["The gradients are for atoms at rest. Vzz is the tensor's principal value of largest size. A coupling is the size of eQVzz/h, for the isotope's tabulated quadrupole moment Q (Stone, IAEA, INDC(NDS)-0833, 2021). A site's number counts its element's sites in the structure's order.", "Spin–orbit coupling is left out, which can move the gradients at and beside Te. In our tests it moved some heavy elements' by next to nothing, and Bi's in Bi₂Se₃ by over half.", "The gradients are those of the magnetic state, whose order, uneven filling of the orbitals or slight distortion can give a site a gradient or an asymmetry that the structure's symmetry forbids. Where it makes a site's atoms differ, the largest is given. An NQR line leaves out the hyperfine field of that order, which would split it.", "The remaining notes are on the crystal's structure and ground state.", "Without a U, the gap in r²SCAN+rVV10 of a compound with moments on an open d shell can be several times too narrow.", "r²SCAN+rVV10 can choose the wrong magnetic order, or give one to a crystal that really has none."], "caution": "The crystal's structure or ground state is in some doubt; see the notes after the results.", "values": {"sites": {"Cs1": {"Vzz_1e21_V_per_m2": 6.5, "asymmetry": 0.62, "isotope": "133Cs", "quadrupole_coupling_size_MHz": 0.539, "highest_NQR_line_MHz": 0.111}, "Cs2": {"Vzz_1e21_V_per_m2": -8.59, "asymmetry": 0.1, "isotope": "133Cs", "quadrupole_coupling_size_MHz": 0.713, "highest_NQR_line_MHz": 0.153}, "Mn": {"Vzz_1e21_V_per_m2": 0.191, "asymmetry": 0.0, "Vzz_axis": "along c (towards a neighbouring Te)", "isotope": "55Mn", "quadrupole_coupling_size_MHz": 1.53, "highest_NQR_line_MHz": 0.458}, "Te1": {"Vzz_1e21_V_per_m2": 9.18, "asymmetry": 0.0}, "Te2": {"Vzz_1e21_V_per_m2": 12.7, "asymmetry": 0.27}}}, "structure": {"cell": {"a": 11.719, "c": 8.965}, "sites": [["Cs", "6c", 0.1478, 0.8522, 0], ["Cs", "6c", 0.4748, 0.5252, 0.3077], ["Mn", "2b", "1/3", "2/3", 0.6928], ["Te", "2b", "1/3", "2/3", 0.0049], ["Te", "6c", 0.2014, 0.7986, 0.5987]], "relaxed_in": "r²SCAN+rVV10", "starting_structure": "a guess, made by putting other elements into another crystal's structure, and relaxing or resizing it with learned potentials"}, "ground_state": {"method": "r²SCAN+rVV10", "program": "dft", "energy_above_hull_meV_per_atom": 0, "magnetic_order": "ferromagnetic", "kind_of_order_is_decided_in_this_method": false}, "notes_on_the_results": {"notes": ["By Löwdin's projections, Mn's d orbitals hold 5.34 electrons, and dxy + dx²−y² − (dxz + dyz)/2 − dz² is 0.00, with z along the axis of Vzz. These counts move charge from anions to cations, so they compare only between sites with like neighbours, and to about 0.03 electron. A positive imbalance makes Vzz more positive, but uneven p orbitals, which aren't counted, often outweigh it.", "The remaining notes are on the crystal's structure and ground state.", "The magnetic order is undecided, since the lowest states are too close to rank with confidence. The spins lie 8.1 Å or more apart and hardly couple, so they would be paramagnetic at all but the lowest temperatures.", "The gap depends on the order: in r²SCAN+rVV10 and on the same k-points, another state, with opposed spins and no net moment, has a gap that is 0.12 eV wider."]}, "run_times": {"this_property": ["r²SCAN+rVV10 single point with electric field gradients (22 atoms, 72 k-points, spin-polarised): 1.7 min on 16 vCPUs (AMD EPYC).", "r²SCAN+rVV10 single point (22 atoms, 72 k-points, spin-polarised): 4.4 min on 16 vCPUs (Intel Xeon).", "Together these used 97 vCPU-minutes."]}}